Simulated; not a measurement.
{"formula": "Sr(OH)2", "space_group": "Pnma", "property": "point defect", "of": {"defect": "Na on Sr's site"}, "method": {"name": "r²SCAN supercell at one k-point, searched from several starting structures in PBEsol, corrected for its size, and set against HSE06's band edges", "program": "VASP 6.6.1, with our DFT code for the band edges and the permittivity, and pydefect 0.10.1 for the correction", "known_error": "Twenty-four acceptors' levels were 0.26 eV from measured ones on average, and mostly too deep, and localised holes were up to 0.8 eV too deep; formation energies were 0.5 eV off for Schottky and Frenkel pairs, nearly all in halides, and a like calculation of neutral oxygen vacancies was 0.8 eV off."}, "notes": ["Charges from +1 to −1 were calculated, in a supercell of 80 atoms whose images lie 9.9 Å apart. There, at one mean-value k-point, away from Γ, VASP relaxed eight defect structures with PBEsol, and then, with r²SCAN, the best at each charge that the defect held. A relaxation stops, often at its first step in the second functional, once it is predicted to gain under 4 meV more in the first or 8 meV in the second, and that gain is counted. One that runs out of steps may have up to 50 meV left. The size correction (after Kumagai and Oba) uses a static permittivity of 8.8 to 9.6 by axis.", "The remaining notes are on the crystal's structure and ground state.", "The gap in r²SCAN is typically 20 to 30% too narrow, by our tests."], "caution": "Some of these results are doubtful; see the notes after them.", "values": {"host_band_gap_eV": 5.92, "stable_charges": [0, -1], "further_charges_may_be_stable": true, "transition_levels": [{"charges": "0/-1", "above_valence_band_eV": 1.76, "below_conduction_band_eV": 4.16, "kind": "hole localised at the defect"}], "formation_energy_with_fermi_level_at_valence_band_top_eV": {"0": 1.55, "-1": 3.31}, "formation_energy_with_fermi_level_in_mid_gap_eV": 0.35, "growth_for_these_energies": {"favours_the_defect": "most", "chemical_potentials_from_elements_at_0_K_eV": {"Na": -2.12, "Sr": -5.47}, "in_equilibrium_with": ["O₂ gas at 1000 K and 1 bar", "solid NaOH·H₂O from the Materials Project", "solid NaOH from the Materials Project"]}, "unpaired_electrons": {"0": 1, "-1": 0}, "capture_of_a_carrier": {"charge_before": 0, "captures": "electron", "zero_phonon_line_eV": 4.16, "relaxation_energy_eV": 1.78, "mean_phonon_energy_meV": 104, "huang_rhys_factor": 17.2, "classical_barrier_to_nonradiative_capture_eV": 0.79, "emission_peak_if_radiative_eV": 2.37, "emission_width_at_300_K_eV": 1.03}}, "structure": {"cell": {"a": 9.833, "b": 3.915, "c": 6.041}, "sites": [["Sr", "4c", 0.1602, 0.25, 0.102], ["O", "4c", 0.3737, 0.25, 0.8706], ["O", "4c", 0.3939, 0.25, 0.3473], ["H", "4c", 0.4093, 0.25, 0.1885], ["H", "4c", 0.4717, 0.25, 0.8718]], "relaxed_in": "r²SCAN", "starting_structure": "a calculated one from the Materials Project"}, "ground_state": {"method": "r²SCAN", "program": "our DFT code", "energy_above_hull_meV_per_atom": 0, "magnetic_order": "none"}, "notes_on_the_results": {"notes": ["Aligned by the mean electrostatic potential, HSE06's valence-band top lies 0.83 eV below r²SCAN's, and its conduction-band bottom 0.34 eV above r²SCAN's, whose gap is 4.75 eV with the supercell's settings. Unless it is said below, a deep level stays put while those edges move, so its depth changes by that edge's shift.", "At the level (0/−1) the hole is localised on a single O (one with 1 H, 1 Na and 2 Sr neighbours). Its energy is taken from the orbital that it empties, in the distorted cell with that orbital filled, since r²SCAN would spread it out, and moves with the valence-band top from r²SCAN to HSE06. It isn't known whether the defect can turn positive, since no starting structure put a second hole into the first one's distortion.", "At a charge of −1, it has 6 O at 2.38 to 2.89 Å and 4 H at 2.49 to 2.83 Å, where Sr had 4 H at 2.50 to 2.86 Å and 7 O at 2.52 to 2.73 Å (of which 1 O is now 3.15 Å away), and lies 0.3 Å off the site. At a charge of 0 the defect has the localised hole. 89% of its orbital is on one O. The O's bond to H, of 0.97 Å, lengthens by 0.05 Å, its 2 bonds to Sr, of 2.47 to 2.52 Å, lengthen by between 0.20 and 0.51 Å, and its bond to Na, of 2.86 Å, shortens by 0.05 Å. The O moves 0.32 Å relative to those neighbours.", "At a charge of 0 the defect can capture an electron from the conduction-band bottom, which frees 4.16 eV. The atoms then move, by 3.5 amu^½ Å in mass-weighted distance, and give 1.78 eV to phonons, so the emission peaks at 2.37 eV. Of that relaxation, 0.57 eV is the correction for the cell's size, mostly for the ions' polarisation beyond it. The motion and its forces are only those within the cell. By the forces that set off that motion, the phonons' mean energy is 104 meV, and so the Huang–Rhys factor is 17. That makes the band 1.01 eV wide at half its height in the cold, and 1.03 eV at 300 K. The two states' parabolas cross 0.79 eV up, which is the classical barrier to capture without light. Any error in HSE06's gap passes into these energies. Stiff modes rule the phonons' mean energy, so the Huang–Rhys factor is a lower bound. In our tests in GaN, this method's emission peaks were 0.15 to 0.9 eV too low.", "By this method a hole also traps itself in the perfect crystal, by 1.03 eV, so no more than the rest of its depth binds it to the defect.", "H₂ and O₂ are taken as no richer than at 1000 K and 1 bar, and all else is at 0 K. With the Fermi level less than 2.60 eV below the conduction-band bottom its energy is below zero, so it would form until it had pushed the Fermi level back.", "Only the nearest neighbours are listed, so longer bonds may be left out. HSE06 often makes so wide a gap too narrow, by a few tenths of an eV or, in the widest, by over 2 eV, so levels may lie further from one edge or both than is given, and one just inside the true gap may be missed. The edges' error also passes into the formation energies of charged states, and of those with a shallow or localised carrier.", "The remaining notes are on the crystal's structure and ground state.", "An estimate puts this formula's other structure higher. It rests on a stored DFT result in ABINIT's r²SCAN, shifted by a fit to the scale of our DFT code's r²SCAN. Only the shift depends on a structure that a learned potential relaxed."]}, "run_times": {"this_property": ["Our DFT code, r²SCAN single point (20 atoms, 40 k-points): 6 s on 4 vCPUs (Intel Xeon).", "Our DFT code, HSE06 single point with band energies (20 atoms, 30 k-points, bands at 2 k-points): 36 s on 16 vCPUs (AMD EPYC).", "Our DFT code, r²SCAN single point with band energies (20 atoms, 96 k-points, bands at 4 k-points): 15 s on 4 vCPUs (Intel Xeon).", "Our DFT code, r²SCAN DFPT Γ-point phonons, permittivity and Born charges with their ground state (20 atoms, 40 k-points, further k-points of its own for the field's response): 32 s on 16 vCPUs (AMD EPYC).", "pydefect, finite-size charge corrections, 16 runs: 1 to 3 s each on 4 vCPUs (AMD EPYC), summing to 38 s.", "Its runs, timed or not, include those on the perfect crystal, and any on an element, but not those behind its hull of competing phases."]}}